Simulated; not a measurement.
{"formula": "MnFeRhSi", "space_group": "F-43m", "property": "optical response and colour of a metal", "method": {"name": "r²SCAN", "program": "dft", "known_error": "In our tests on 21 metals, its reflectance near 633 nm missed the measured one by 4 percentage points in the median, but by 19 to 28 in copper, TiN and AuAl₂, and in an earlier test by 38 in VN."}, "notes": ["The spectrum is that of independent particles, without local fields or spin–orbit coupling. The free electrons' damping isn't calculated, but taken as 0.1 eV. The transitions between bands are smeared by 0.1 eV, and their lifetimes, which would smooth peaks and dips, are left out.", "A reflectance is a flat surface's at normal incidence, and the colour is that of its mirror reflection in daylight. They and ε are means over polarisations. The film is free-standing and has that mean ε, and the sunlight is AM1.5G. The sphere is far smaller than the wavelength, and a value for a range is a mean over photon energy. The dip is the lowest clear local minimum from 390 to 750 nm, and its place is only rough.", "These are the figures of the magnetic order that is given, and can change much with that order. The plasma energy and colour can be far off if the moments are false. Its magnetic order, with its orbitals, has less symmetry than the structure, and so adds to any difference between polarisations. Domains, or warmth, would average that part out.", "The lowest plasmon is taken as the first energy at which ε₁ rises through zero with an ε₂ under 2, or under 5 if that zero is sharp. The strongest peak of energy loss can lie far higher. Over 8 eV ε₁ often grazes zero, so the plasmon can be many eV wide, and another zero could have counted. Its energy hasn't been tested against measurement.", "The remaining notes are on the crystal's structure and ground state.", "r²SCAN puts the magnetic metals Cr, Fe and Co too low in energy beside many of their compounds, so one that has been made can seem unstable, most of all where that element is among its competing phases.", "r²SCAN can give a metal moments that are too large, or that the real one lacks, and can choose the wrong order."], "caution": "The crystal's structure or ground state is in some doubt; see the notes after the results.", "values": {"unscreened_plasma_energy_of_free_electrons_eV": 2.26, "polarisation_of_plasmon_and_onset": "in the direction in which the crystal conducts best", "lowest_plasmon_eV": 19.88, "interband_onset_eV": null, "reflectance_percent": {"450 nm": 51, "550 nm": 50, "633 nm": 48, "650 nm": 48}, "permittivity_at_633_nm": {"ε1": 8.4, "ε2": 19}, "dip_in_reflectance": {"wavelength_nm": 630, "reflectance_percent": 48}, "interband_ε2": {"0.5 eV": 72, "0.75 eV": 48, "1 eV": 32, "1.25 eV": 25, "1.5 eV": 22, "2 eV": 19, "3 eV": 17, "5 eV": 11}, "colour_CIELAB": {"L*": 76, "a*": -1, "b*": -1, "C*": 2}, "sunlight_absorbed_by_an_opaque_piece_percent": 46, "daylight_through_a_10_nm_film_percent": 21, "width_of_hyperbolic_range_eV": null, "absorption_of_a_small_sphere_in_water_um2_per_um3": {"400 to 700 nm": 11, "700 to 1350 nm": 5.1}, "mean_interband_ε2_from_800_to_2500_nm": 37}, "structure": {"cell": {"a": 5.8}, "sites": [["Mn", "4a", 0, 0, 0], ["Fe", "4c", 0.25, 0.25, 0.25], ["Rh", "4d", 0.75, 0.75, 0.75], ["Si", "4b", 0.5, 0.5, 0.5]], "relaxed_in": "r²SCAN", "starting_structure": "a calculated one from the Open Quantum Materials Database"}, "ground_state": {"method": "r²SCAN", "program": "dft", "energy_above_hull_meV_per_atom": 120, "magnetic_order": "antiferromagnetic"}, "notes_on_the_results": {"notes": ["The free electrons' plasma energy is 2.26 eV (2.7 at 45° from b, 2.7 at 35° from a and 0.8 at 55° from c). The plasmon is given for light polarised in the direction in which the crystal conducts best. That polarisation's ε₁ first rises through zero at 0.25 eV, but with an ε₂ of 125 that is too damped to count as a plasmon. The lowest zero that is sharp, or has little loss, is the plasmon at 19.88 eV.", "For light polarised in the direction in which the crystal conducts best, the ε₂ of the transitions between bands is already over 1 at 0.3 eV, the lowest energy that is looked at, so no onset is given. A clear window, in which it stays under 1 just above the plasmon, is looked for only where the plasmon lies under 5 eV.", "At 633 nm, depending on the polarisation, the reflectance runs from 47 to 50%, a contrast of 3 points.", "The absorption of a small sphere of it in water has no strong, clear peak between 0.5 and 5 eV, but rises to 45 μm² per μm³ by 5 eV. The sphere's plasmon needs ε₁ near −3.5 and a small ε₂.", "From 0.52 eV to 1.22 eV, ε₁ is negative for one polarisation and positive for another, and that is the widest of several such stretches. But to count as hyperbolic it has to be larger in size than ε₂ in both, and no such range is 0.05 eV wide. Within that stretch it comes nearest at 1.04 eV, where ε is −6.6 + 31i at 35° from b and 21 + 31i at 55° from c.", "The order of its spins splits polarisations that the structure makes alike, so its contrast between polarisations and any hyperbolic range may owe something to that order, and aren't given as values.", "The remaining notes are on the crystal's structure and ground state.", "In its magnetic order, a distortion strains the crystal by up to 0.8% and shifts atoms by up to 0.09 Å, which is averaged out in the structure that is given."]}, "run_times": {"this_property": ["r²SCAN single point with independent-particle optics (16 atoms, 1,024 k-points, 229 bands, k·p interpolation between the k-points, spin-polarised): 4.7 min on 16 vCPUs (AMD EPYC)."]}}